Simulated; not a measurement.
{"formula": "Nb3Ge", "space_group": "Pm-3n", "property": "dilute substitutional solute", "of": {"solute": "Ta"}, "method": {"name": "r²SCAN supercell, relaxed in a fixed cell and corrected for its strain", "program": "dft", "known_error": "In pure non-magnetic metals, plain r²SCAN missed 22 measured heats of solution by 0.13 eV on average and up to 0.5, 32 changes of volume by 0.6 Å³ and up to 3.8, with transition metals' the worst, and 18 bindings with a vacancy by 0.07 eV and up to 0.2, and all three heats at saturation were 0.3 to 0.7 eV too high; no compound was checked; no magnet was checked in this functional."}, "notes": ["One atom of Ta took the place of one of Ge or Nb in a ferromagnetic supercell of 64 atoms that repeats every 10.3 Å, and the atoms were relaxed in the fixed cell. Each of two unlike sites was calculated.", "The remaining notes are on the crystal's structure and ground state.", "A real form can lie above another if it is made at high pressure or temperature. DFT can also misrank two forms, as r²SCAN puts rutile above anatase, and hcp Co above bcc."], "caution": "The crystal's structure or ground state is in some doubt; see the notes after the results.", "values": {"replaces": "Ge", "heat_of_solution_from_its_element_eV": -0.98, "chemical_potential_of_the_replaced_atom_for_that_heat_from_its_element_eV": -1.53, "heat_of_solution_at_saturation_eV": -0.96, "change_of_volume_Å3_per_solute_atom": 4.1}, "structure": {"cell": {"a": 5.147}, "sites": [["Nb", "6c", 0.25, 0, 0.5], ["Ge", "2a", 0, 0, 0]], "relaxed_in": "r²SCAN", "starting_structure": "a calculated one from the Materials Project"}, "ground_state": {"method": "r²SCAN", "program": "dft", "energy_above_hull_meV_per_atom": 50, "magnetic_order": "ferromagnetic", "kind_of_order_is_decided_in_this_method": false}, "notes_on_the_results": {"notes": ["Its heat of solution on Ge is −0.98 eV, counted from bcc Ta (space group Im-3m), so dissolving it gives off heat. By these energies the host lies above a mixture of other phases, and so can't grow in equilibrium. The conditions that those would set stand in for its growth, with a chemical potential, counted from the element at 0 K, of −1.53 eV for Ge. The heat would be 0.18 eV on Nb. At saturation the heat on Ge is −0.96 eV, with chemical potentials, counted from the elements at 0 K, of −0.02 eV for Ta and −1.53 eV for Ge, in equilibrium with elemental Nb, solid Nb₂Ge from Alexandria and solid TaNb₁₅ (structure by analogy). That heat depends on how stable solid Nb₂Ge and solid TaNb₁₅ really are, for which only a predicted structure was used. With little or no cost even then, it may dissolve far beyond the dilute limit, or form a compound that isn't listed. The host lies 50 meV per atom above its competing phases of other formulas, and is taken as level with them for the chemical potentials, which is a convention: setting them by the host and some of those phases could move a heat by many times that much.", "With the Ta on Ge, relaxing moves the nearest atoms: 12 Nb by 0.02 Å outwards. The Ta stays on the site, and as nearest neighbours has 12 Nb at 2.90 Å. By the cell's stress and the host's bulk modulus, each atom of Ta would swell the crystal by 4.1 Å³, or 24% of a mean atom's volume. The Ta has next to no moment.", "On Nb the Ta would change the volume by +0.0 Å³, and has 2 Nb at 2.60 Å and 4 Ge at 2.87 Å.", "No site between the atoms was calculated. Each cell was relaxed again after the Ta had been pushed 0.3 Å off its place, so that no symmetry could hold it. That gained no more than 0.02 eV. A lower form may still have been missed. Zero-point motion and the entropy of vibrations are left out.", "The remaining notes are on the crystal's structure and ground state.", "Another structure of this formula, one from the Materials Project in space group P4_2/n, lies 42 meV per atom below the crystal.", "The magnetic order is undecided, since the lowest states are too close to rank with confidence. DFT often gives a metal weak moments that the real one lacks, so this one's may not be real."]}, "run_times": {"this_property": ["Choice of a supercell: 3 s on 16 vCPUs (AMD EPYC).", "r²SCAN single point, 2 runs (8 atoms, 1,024 k-points, spin-polarised): 19 to 21 s each on 4 vCPUs (AMD EPYC).", "r²SCAN single point, 4 runs (8 atoms, 1,024 k-points, spin-polarised): 31 to 42 s each on 4 vCPUs (AMD EPYC), summing to 2.3 min.", "r²SCAN single point, 6 runs (64 atoms): from 29 s (3×3×3 k-mesh, spin-polarised) to 2.2 min (128 k-points) on 16 vCPUs (AMD EPYC), summing to 7.7 min.", "r²SCAN relaxation in a fixed cell, 10 runs (64 atoms, 3×3×3 k-mesh): from 48 s to 5.7 min (both of those: spin-polarised, 4 steps) on 16 vCPUs, summing to 21 min.", "Together these used 7.8 vCPU-hours.", "Its runs, timed or not, include those on the perfect crystal, but not any shared ones behind its elements' energies and its competing phases."]}}